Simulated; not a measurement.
{"formula": "CaNiPt", "space_group": "Imma", "property": "surface energy and work function", "of": {"face": "(1 1 0)", "termination": "half a plane of NiPt, with Ca at 0.93 Å beneath it as cut"}, "method": {"name": "r²SCAN on a slab", "program": "dft", "known_error": "In our r²SCAN tests, work functions were 0.2 eV too low on average and up to 0.7 (37 faces of 16 crystals), and five elements' mean surface energies within 21% of measurement; compounds' are untested."}, "notes": ["The slab has no spin, so any moment that Ni would take up at the face is left out.", "The surface stress is rough: in our test on one face of a metal, it went from 0.8 to 1.9 N/m with the mesh and the thickness.", "The cut leaves half of one plane on each side, and a face that ends in a whole plane can have very different values.", "The cut breaks 18.4 Ca–Ni (2.99 to 3.14 Å), 18.4 Ca–Pt (3.02 to 3.07 Å), 7.4 Ca–Ca (3.16 to 3.24 Å), 7.4 Ni–Pt (2.60 Å), 3.7 Ni–Ni (2.54 Å) and 3.7 Pt–Pt (2.72 Å) bonds per nm², for the two new faces together.", "The slab is bare and stoichiometric. A learned potential (PET-OMat) chose its cut and starting positions, from which r²SCAN relaxed it. A reconstruction may have been missed, and no other thickness was tried.", "The values leave out spin–orbit coupling."], "values": {"surface_energy_J_per_m2": 1.4, "work_function_eV": 3.4, "tensile_surface_stress_averaged_over_directions_N_per_m": 1.9, "outer_atoms_move_out_from_slab_middle_A": {"Ni": -0.27, "Pt": -0.2}}, "structure": {"cell": {"a": 5.086, "b": 5.436, "c": 7.281}, "sites": [["Ca", "4e", 0, 0.25, 0.6217], ["Ni", "4c", 0.25, 0.25, 0.25], ["Pt", "4a", 0, 0, 0]], "relaxed_in": "r²SCAN", "starting_structure": "a calculated one from the Open Quantum Materials Database", "slab": {"atoms": 48, "thickness_A": 14.9, "surface_cell": {"a": 5.21, "b": 10.41, "gamma": 91.3}}}, "ground_state": {"method": "r²SCAN", "program": "dft", "energy_above_hull_meV_per_atom": 0, "magnetic_order": "none"}, "notes_on_the_results": {"notes": ["Another cut of this face gives 1.46 J/m², as the mean of its two sides.", "Another cut of this face gives 1.39 J/m²."]}, "run_times": {"this_property": ["The learned potential PET-OMat, first guess at the structure, which DFT may not use (6 atoms): 15 s on 4 vCPUs (Intel Xeon).", "The learned potential PET-OMat, screening and relaxations of candidate slabs, 3 runs (at most 112 atoms): from 47 s (1 face) to 2.3 min (12 faces) on 16 vCPUs (AMD EPYC), summing to 3.9 min.", "r²SCAN relaxation in a fixed cell, 7 runs (cell with vacuum, 4 steps): from 37 s (24 atoms, 49 k-points) to 2.9 min (48 atoms, 28 k-points) on 16 vCPUs, summing to 13 min.", "r²SCAN single point, 12 runs: from 28 s (12 atoms, 1,188 k-points) to 3.4 min (48 atoms, 66 k-points, cell with vacuum) on 16 vCPUs, summing to 15 min.", "r²SCAN single point, 2 runs (6 atoms): 61 s (1,936 k-points) and 97 s (1,815 k-points) on 4 vCPUs (Intel Xeon).", "Together these used 8.8 vCPU-hours.", "These runs were for 7 cuts of its faces together."]}}